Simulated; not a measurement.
{"formula": "NiPtTe4", "space_group": "P2/m", "property": "band gap", "method": {"name": "HSE06, without phonons or spin–orbit coupling, but for the values that name the coupling", "program": "dft", "known_error": "In our tests HSE06 closed several narrow gaps, of up to 0.3 eV, and an optical one of 0.75 eV. A zero can also be false where the real crystal has a lower symmetry."}, "notes": ["The calculation keeps the crystal's symmetry, so it could miss a gap that needs orbitals or charges to order, or atoms to pair."], "values": {"band_gap_eV": 0.0, "band_gap_with_spin_orbit_eV": 0.0}, "structure": {"cell": {"a": 5.285, "b": 3.946, "c": 6.851, "beta": 90.54}, "sites": [["Ni", "1a", 0, 0, 0], ["Pt", "1f", 0, 0.5, 0.5], ["Te", "2m", 0.2602, 0, 0.3276], ["Te", "2n", 0.2453, 0.5, 0.8448]], "relaxed_in": "r²SCAN+rVV10", "starting_structure": "a calculated one from the Alexandria database"}, "ground_state": {"method": "r²SCAN+rVV10", "program": "dft", "energy_above_hull_meV_per_atom": 10, "band_gap_eV": 0.0, "band_gap_with_spin_orbit_eV": 0.0, "magnetic_order": "none"}, "notes_on_the_results": {"notes": ["When HSE06 is made self-consistent with spin–orbit coupling, there is still no gap."]}, "run_times": {"this_property": ["HSE06 single point with band energies (6 atoms, 96 k-points, bands at 9 k-points): 26 s on 16 vCPUs (AMD EPYC).", "HSE06 single point (6 atoms, 96 k-points): 19 s on 16 vCPUs (AMD EPYC).", "r²SCAN+SOC single point with band energies (6 atoms, 200 k-points, with a search for the band edges over many further k-points): 15 s on 16 vCPUs (AMD EPYC).", "HSE06+SOC single point with band energies (6 atoms, 96 k-points, bands at 3 k-points): 3.1 min on 16 vCPUs (AMD EPYC).", "r²SCAN single point, 2 runs (6 atoms): 8 s (72 k-points) and 24 s (630 k-points) on 4 vCPUs (AMD EPYC).", "r²SCAN single point with band energies (6 atoms, 300 k-points, bands at 420 k-points): 11 s on 16 vCPUs (AMD EPYC).", "Together these used 71 vCPU-minutes."]}}